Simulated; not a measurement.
{"formula": "TlSr2NdCu2O7", "space_group": "Pmm2", "property": "relaxed structure and formation energy", "method": {"name": "r²SCAN", "program": "our DFT code", "known_error": "On compounds of trivalent lanthanides with 4f in the core in our tests, it missed measured volumes by 1.5% and five formation enthalpies by 0.1 eV per atom on average. Its competing phases and elements may have used any of our builds. Put on one zero, their energies agreed within 0.13 meV per atom in nine of ten, but about one magnetic run in fifty ended in another state."}, "notes": ["A learned potential took the relaxation's first steps, and DFT finished it. No distortion of lower symmetry was looked for, except any that an order of spins or orbitals brings, so the crystal may be unstable against one.", "The values with spin–orbit coupling rest on a further run, with no atom moved and the spins started along c. All the others leave it out.", "The hull is built from a list of measured and predicted phases of these elements, in the same method. Most of those were relaxed by a learned potential and then loosely by DFT, which in a few left the potential's cell as it was.", "A label such as O1 counts that element's sites, in the structure's order.", "Our list of phases has no other structure of this formula, so none was compared.", "Nd is calculated as trivalent, with its 4f electrons held in the core, so their moment and levels are left out. Its PAW file is pslibrary's, regenerated with an added f projector that was set by agreement with VASP.", "Holding 4f in the core leaves false steps in formation energy from one lanthanide to the next. In our tests against measurement, and relative to La₂O₃, the sesquioxides in plain r²SCAN are bound too weakly by 0.4 eV for each Pr, 0.25 for Nd and 0.1 for Sm, and too strongly by up to 0.1 for Tb to Er and 0.2 for Tm. Gd's and Lu's, with 4f in the valence, are 0.15 and 0.2 too weak on that scale. The steps are smaller in alloys. The energy above the hull mostly cancels these steps. r²SCAN binds monovalent Cu in oxides too weakly against divalent Cu and the metal, by about 0.1 eV for each Cu atom in our test against measurement. So it makes Cu₂O unstable against CuO and Cu, though the real one is stable. A frozen 4f shell overstates the lanthanides' contraction. In our r²SCAN tests against measured cells, insulators' volumes were typically 2% too large with Pr or Nd and 1 to 2% too small with Dy to Tm, against 0.5% too large with Y, La or Lu.", "Its gap is called direct or indirect in the zone of the magnetic cell, which is twice as large as the crystal's primitive cell and folds its bands.", "Its values with spin–orbit coupling are our DFT code's without it, plus the changes that VASP finds in r²SCAN, since our DFT code can't add it with our PAW files that hold 4f electrons in the core.", "r²SCAN can choose the wrong magnetic order, or give one to a crystal that really has none."], "caution": "Some of these results are doubtful; see the notes after them.", "values": {"formation_energy_eV_per_atom": -2.068, "energy_above_hull_meV_per_atom": 0, "band_gap_eV": 0.44, "gap_is_direct": false, "least_direct_gap_eV": 0.94, "density_g_per_cm3": 7.1, "volume_Å3_per_atom": 13.72, "magnetic_order_without_4f_moments": "antiferromagnetic", "kind_of_order_is_decided_in_this_method": true, "net_moment_without_4f_moments_μB_per_formula_unit": 0.0, "formation_energy_with_spin_orbit_eV_per_atom": -2.062, "band_gap_with_spin_orbit_eV": 0.41, "dimensions_of_bonding": 3, "is_polar": true, "nearest_neighbours_Å": {"Cu–O": 1.92, "Tl–O": 2.1, "Nd–O": 2.47, "Sr–O": 2.51}, "neighbours": {"Tl": "4 O (2 at 2.10 and 2 at 2.37 Å, the nearest two 164° apart) [TlO₄, with angles of 95, 108 and 164°]", "Sr": "9 O at 2.51 to 2.80 Å", "Nd": "8 O at 2.47 Å [NdO₈ cube]", "Cu": "5 O (2 at 1.92, 2 at 1.93 and 1 at 2.24 Å) [CuO₅ square pyramid]", "O1": "2 Tl at 2.37 Å and 2 Sr at 2.51 Å", "O2": "1 Tl at 2.10 Å, 1 Cu at 2.24 Å (Tl–O–Cu 170°) and 4 Sr (2 at 2.69 and 2 at 2.80 Å)", "O3 and O4": "2 Cu at 1.92 to 1.93 Å (169 to 170° apart), 2 Nd at 2.47 Å and 2 Sr at 2.77 to 2.79 Å"}, "shortest_distances_of_other_pairs_Å": {"Nd–Cu": 3.22, "Sr–Cu": 3.27, "Cu–Cu": 3.47, "Sr–Nd": 3.56, "Tl–Sr": 3.57, "Tl–Tl": 3.83, "Sr–Sr": 3.83, "Nd–Nd": 3.83}, "lowest_mixture_of_other_formulas": [{"formula": "Sr2CuO3", "space_group": "Immm", "share_of_atoms": 0.431, "formation_energy_eV_per_atom": -2.317, "structure_is_from": "the Materials Project"}, {"formula": "NdCu2O4", "space_group": "C2/c", "share_of_atoms": 0.287, "formation_energy_eV_per_atom": -1.846, "structure_is_from": "the Materials Project"}, {"formula": "TlNdO3", "space_group": "P6_3cm", "share_of_atoms": 0.179, "formation_energy_eV_per_atom": -2.245, "structure_is_by_analogy": true}, {"formula": "Tl2SrO4", "space_group": "Pnma", "share_of_atoms": 0.072, "formation_energy_eV_per_atom": -1.486, "structure_is_from": "the Materials Project"}, {"formula": "Tl2O", "space_group": "R-3m", "share_of_atoms": 0.031, "formation_energy_eV_per_atom": -0.664, "structure_is_from": "the Materials Project"}], "energy_above_that_mixture_meV_per_atom": -10}, "structure": {"cell": {"a": 3.832, "b": 12.1, "c": 3.847}, "sites": [["Tl", "1a", 0, 0, 0], ["Sr", "2h", 0.5, 0.2056, 0.4437], ["Nd", "1d", 0.5, 0.5, 0.4415], ["Cu", "2g", 0, 0.3566, 0.9411], ["O", "1c", 0.5, 0, 0.3617], ["O", "2g", 0, 0.1715, 0.9236], ["O", "2g", 0, 0.3712, 0.441], ["O", "2h", 0.5, 0.3718, 0.942]], "relaxed_in": "r²SCAN", "before_relaxation": {"source": "a calculated one from the Materials Project", "space_group": "Pmm2", "cell": {"a": 3.86, "b": 12.315, "c": 3.873}, "sites": [["Tl", "1a", 0, 0, 0], ["Sr", "2h", 0.5, 0.2045, 0.4363], ["Nd", "1d", 0.5, 0.5, 0.4271], ["Cu", "2g", 0, 0.356, 0.9281], ["O", "1c", 0.5, 0, 0.3869], ["O", "2g", 0, 0.1717, 0.9292], ["O", "2g", 0, 0.3731, 0.4281], ["O", "2h", 0.5, 0.3736, 0.9273]]}}, "notes_on_the_results": {"notes": ["Through its 4 O, Tl shares edges with 4 Sr, and corners with 2 Tl (Tl–O–Tl 108°), 4 Sr and 2 Cu. Through its 9 O, Sr shares faces with 4 Sr, 1 Nd and 4 Cu, edges with 2 Tl, and corners with 2 Tl, 5 Sr and 4 Nd. Through its 8 O, Nd shares faces with 2 Sr, edges with 4 Nd and 8 Cu, and corners with 8 Sr. Through its 5 O, Cu shares faces with 4 Sr, edges with 4 Nd, and corners with 1 Tl and 4 Cu (Cu–O–Cu 169 to 170°).", "The formation energy is relative to hcp Tl, fcc Sr (ferromagnetic in r²SCAN, unlike the real metal; the moments lower that metal by about 8 meV per Sr atom), double hcp Nd, fcc Cu and O₂ molecules.", "In VASP's r²SCAN, the gap with spin–orbit coupling is 0.41 eV, against 0.43 eV without it.", "Without a U, the gap in r²SCAN of a compound with moments on an open d shell can be several times too narrow."]}, "run_times": {"relaxation_and_ground_state": ["Our DFT code, r²SCAN single point, 8 runs (13 atoms): from 24 s (112 k-points, light settings) to 60 s (112 k-points, spin-polarised, light settings) on 4 vCPUs (Intel Xeon), summing to 5.7 min.", "Our DFT code, r²SCAN single point, 20 runs (spin-polarised): from 10 s (26 atoms, 56 k-points, light settings) to 94 s (13 atoms, 486 k-points) on 16 vCPUs, summing to 12 min.", "Our DFT code, r²SCAN relaxation, 4 runs (spin-polarised): from 24 s (13 atoms, 196 k-points, 5 steps) to 68 s (26 atoms, 100 k-points, 5 steps) on 16 vCPUs (Intel Xeon), summing to 3.1 min.", "Our DFT code, r²SCAN single point with band energies, 2 runs (26 atoms, 100 k-points, spin-polarised): 42 s (bands at 80 k-points) and 57 s (bands at 26 k-points) on 16 vCPUs."]}}